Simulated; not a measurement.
{"series": "(Cp)* → CHCHCHCHCH* (Cp is cyclopentadienyl, C5H5), on the clean faces of conductors", "what_changes": "the face", "about": "These values are gathered from the members' own records, and the series may have further members that aren't given here. A pair of members is compared in the methods that have both. The methods disagree on it if two put it in opposite orders, each by more than any stated margin, and it's otherwise too close to tell if one is within that margin. Signs are counted likewise. A percentage is null where the mean size is within the margin. Agreement between methods doesn't show that they're right.", "quantities": [{"quantity": "the reaction's energy, in eV", "methods_and_checks": ["Plane-wave PAW DFT. rev-vdW-DF2 made the structures and vibrations, from starts that learned potentials proposed, and r²SCAN+rVV10, optB88-vdW and RPBE are single points on those structures. optB88-vdW is close kin to rev-vdW-DF2, so their agreement shows little, and RPBE has no dispersion, so it binds large fragments too weakly. A star marks what is adsorbed. Each fragment is alone in its cell on a clean face, where a film that grows is crowded and rough. Energies are electronic, with no zero-point energy unless they say so. Against 9 binding energies of H, O and small molecules on Ru, Rh and Ir, derived from measurements, the mean absolute error was 0.33 eV (29% of the mean size) in rev-vdW-DF2, 0.49 (43%) in r²SCAN+rVV10, 0.33 (29%) in optB88-vdW and 0.29 (25%) in RPBE. In rev-vdW-DF2, all of them were too strong. RPBE's error is mostly that of NH₃ and two alkanes, which it binds too weakly or not at all. In rev-vdW-DF2, 7 differences between them of over 0.2 eV (0.61 on average) were 25% off, and 100% had the right sign. So rev-vdW-DF2 missed our pass mark (0.2 eV and 25%, with differences under 50% off and 85% right in sign). Trends between faces are barely tested. No measured case had a halogen, a precursor or a large ligand, or was on Mo or a compound."], "members": [{"member": "C49-TiSi₂(021)", "rev-vdW-DF2": -0.21, "r²SCAN+rVV10": -0.2, "optB88-vdW": -0.12, "RPBE": 0.16}, {"member": "Co(0001)", "rev-vdW-DF2": 0.26, "r²SCAN+rVV10": 0.16, "optB88-vdW": 0.36, "RPBE": 0.47}, {"member": "CoSi(100)", "rev-vdW-DF2": 0.24, "r²SCAN+rVV10": 0.14, "optB88-vdW": 0.25, "RPBE": 0.38}, {"member": "CoSi₂(110)", "rev-vdW-DF2": 0.03, "r²SCAN+rVV10": -0.09, "optB88-vdW": 0.0, "RPBE": -0.03}, {"member": "CoSi₂(111)", "rev-vdW-DF2": -0.07, "r²SCAN+rVV10": -0.16, "optB88-vdW": -0.09, "RPBE": 0.03}, {"member": "Cu(111)", "rev-vdW-DF2": 1.5, "r²SCAN+rVV10": 1.31, "optB88-vdW": 1.56, "RPBE": 1.61}, {"member": "Ir(100)", "rev-vdW-DF2": 0.34, "r²SCAN+rVV10": 0.29, "optB88-vdW": 0.36, "RPBE": 0.38}, {"member": "Ir(111)", "rev-vdW-DF2": 0.11, "r²SCAN+rVV10": 0.09, "optB88-vdW": 0.15, "RPBE": 0.19}, {"member": "MnP-type RhSi(011)", "rev-vdW-DF2": 0.46, "r²SCAN+rVV10": 0.33, "optB88-vdW": 0.52, "RPBE": 0.79}, {"member": "Mo(110)", "rev-vdW-DF2": -0.53, "r²SCAN+rVV10": -0.61, "optB88-vdW": -0.52, "RPBE": -0.46}, {"member": "Mo₅Si₃(110)", "rev-vdW-DF2": -0.35, "r²SCAN+rVV10": -0.34, "optB88-vdW": -0.31, "RPBE": 0.0}, {"member": "NbSi₂(10-12)", "rev-vdW-DF2": -0.32, "r²SCAN+rVV10": -0.26, "optB88-vdW": -0.27, "RPBE": 0.07}, {"member": "Ni(111)", "rev-vdW-DF2": 0.52, "r²SCAN+rVV10": 0.49, "optB88-vdW": 0.61, "RPBE": 0.7}, {"member": "NiAl(100)", "rev-vdW-DF2": 0.13, "r²SCAN+rVV10": 0.11, "optB88-vdW": 0.05, "RPBE": 0.16}, {"member": "NiSi(010)", "note": "CHCHCHCHCH* moves an atom of the slab by 1.09 Å, so it doesn't simply lie on the face as that was cut.", "rev-vdW-DF2": 0.39, "r²SCAN+rVV10": 0.46, "optB88-vdW": 0.3, "RPBE": 0.48}, {"member": "NiSi(111)", "rev-vdW-DF2": 0.45, "r²SCAN+rVV10": 0.36, "optB88-vdW": 0.39, "RPBE": 0.47}, {"member": "NiSi₂(111)", "rev-vdW-DF2": 0.44, "r²SCAN+rVV10": 0.29, "optB88-vdW": 0.39, "RPBE": 0.52}, {"member": "Ni₂Al₃(10-11)", "rev-vdW-DF2": 0.2, "r²SCAN+rVV10": 0.08, "optB88-vdW": 0.13, "RPBE": 0.31}, {"member": "Pt(111)", "rev-vdW-DF2": 0.36, "r²SCAN+rVV10": 0.25, "optB88-vdW": 0.42, "RPBE": 0.45}, {"member": "PtSi(011)", "rev-vdW-DF2": 0.3, "r²SCAN+rVV10": 0.24, "optB88-vdW": 0.15, "RPBE": 0.26}, {"member": "Rh(100)", "rev-vdW-DF2": 0.54, "r²SCAN+rVV10": 0.43, "optB88-vdW": 0.61, "RPBE": 0.67}, {"member": "Rh(111)", "rev-vdW-DF2": 0.36, "r²SCAN+rVV10": 0.31, "optB88-vdW": 0.44, "RPBE": 0.47}, {"member": "RhAl(110)", "rev-vdW-DF2": 0.97, "r²SCAN+rVV10": 0.92, "optB88-vdW": 0.94, "RPBE": 1.18}, {"member": "Ru(0001)", "rev-vdW-DF2": -0.11, "r²SCAN+rVV10": -0.25, "optB88-vdW": 0.02, "RPBE": 0.03}, {"member": "Ru(10-11)", "rev-vdW-DF2": -0.06, "r²SCAN+rVV10": -0.18, "optB88-vdW": 0.01, "RPBE": -0.07}, {"member": "RuAl(110)", "rev-vdW-DF2": 0.26, "r²SCAN+rVV10": 0.13, "optB88-vdW": 0.29, "RPBE": 0.42}, {"member": "TaSi₂(10-12)", "rev-vdW-DF2": -0.26, "r²SCAN+rVV10": -0.23, "optB88-vdW": -0.22, "RPBE": 0.13}, {"member": "TiN(100)", "rev-vdW-DF2": 2.23, "r²SCAN+rVV10": 2.11, "optB88-vdW": 2.08, "RPBE": 2.05}, {"member": "W(110)", "rev-vdW-DF2": -0.74, "r²SCAN+rVV10": -0.9, "optB88-vdW": -0.66, "RPBE": -0.61}, {"member": "hexagonal MoSi₂(10-11)", "rev-vdW-DF2": -0.56, "r²SCAN+rVV10": -0.66, "optB88-vdW": -0.59, "RPBE": -0.29}, {"member": "δ-Ni₂Si(100)", "rev-vdW-DF2": 0.86, "r²SCAN+rVV10": 0.86, "optB88-vdW": 0.87, "RPBE": 0.92}, {"member": "θ-CuAl₂(001)", "rev-vdW-DF2": 0.06, "r²SCAN+rVV10": -0.14, "optB88-vdW": -0.01, "RPBE": 0.31}], "agreement": {"margin": 0.05, "all methods but RPBE": {"on_each_member's_sign": {"agree": 27, "disagree": 1, "too_close_to_tell": 4}, "on_each_pair's_order": {"agree": 423, "disagree": 11, "too_close_to_tell": 62}}, "all methods": {"on_each_member's_sign": {"agree": 22, "disagree": 4, "too_close_to_tell": 6}, "on_each_pair's_order": {"agree": 397, "disagree": 32, "too_close_to_tell": 67}}, "r²SCAN+rVV10 against rev-vdW-DF2": {"on_each_member's_sign": {"agree": 30, "disagree": 1, "too_close_to_tell": 1}, "on_each_pair's_order": {"agree": 440, "disagree": 2, "too_close_to_tell": 54}, "mean_difference": -0.0769, "mean_absolute_difference_as_percent_of_the_mean_size": 19.8, "mean_absolute_difference_in_changes_between_members_as_percent_of_their_mean_size": 12.8}, "optB88-vdW against rev-vdW-DF2": {"on_each_member's_sign": {"agree": 27, "disagree": 0, "too_close_to_tell": 5}, "on_each_pair's_order": {"agree": 444, "disagree": 2, "too_close_to_tell": 50}, "mean_difference": 0.00969, "mean_absolute_difference_as_percent_of_the_mean_size": 13.9, "mean_absolute_difference_in_changes_between_members_as_percent_of_their_mean_size": 13.4}, "RPBE against rev-vdW-DF2": {"on_each_member's_sign": {"agree": 25, "disagree": 3, "too_close_to_tell": 4}, "on_each_pair's_order": {"agree": 425, "disagree": 18, "too_close_to_tell": 53}, "mean_difference": 0.136, "mean_absolute_difference_as_percent_of_the_mean_size": 34.7, "mean_absolute_difference_in_changes_between_members_as_percent_of_their_mean_size": 24.6}}}, {"quantity": "the barrier, as the rise from the reactants to the highest of them, the top and the products, in eV", "methods_and_checks": ["Plane-wave PAW DFT. rev-vdW-DF2 made the structures and vibrations, from starts that learned potentials proposed, and r²SCAN+rVV10, optB88-vdW and RPBE are single points on those structures. optB88-vdW is close kin to rev-vdW-DF2, so their agreement shows little, and RPBE has no dispersion, so it binds large fragments too weakly. A star marks what is adsorbed. Each fragment is alone in its cell on a clean face, where a film that grows is crowded and rough. Energies are electronic, with no zero-point energy unless they say so. Against 15 barriers of small molecules on Ru, Rh, Ir and NiAl, derived from measurements (three are those of functionals that match molecular beams, one of them RPBE), the mean absolute error was 0.41 eV (46% of the mean size) in rev-vdW-DF2, 0.50 (55%) in r²SCAN+rVV10, 0.35 (39%) in optB88-vdW and 0.16 (18%) in RPBE. On average rev-vdW-DF2 put the 7 from the gas 0.56 eV (77%) too low, the 5 splittings on the surface 0.29 eV (31%) too low and the 3 recombinations 0.28 eV (22%) too high. In rev-vdW-DF2, 29 differences between them of over 0.2 eV (0.87 on average) were 58% off, and 86% had the right sign. So rev-vdW-DF2 missed our pass mark (0.2 eV and 25%, with differences under 50% off and 85% right in sign). RPBE met it. Trends between faces are barely tested. No measured case had a halogen, a precursor or a large ligand, or was on Mo or a silicide."], "members": [{"member": "C49-TiSi₂(021)", "rev-vdW-DF2": 0.87, "r²SCAN+rVV10": 0.88, "optB88-vdW": 0.97, "RPBE": 1.16}, {"member": "Co(0001)", "rev-vdW-DF2": 0.79, "r²SCAN+rVV10": 0.94, "optB88-vdW": 0.86, "RPBE": 0.93}, {"member": "CoSi(100)", "rev-vdW-DF2": 1.07, "r²SCAN+rVV10": 1.08, "optB88-vdW": 1.09, "RPBE": 1.15}, {"member": "CoSi₂(110)", "rev-vdW-DF2": 0.83, "r²SCAN+rVV10": 0.69, "optB88-vdW": 0.94, "RPBE": 0.84}, {"member": "CoSi₂(111)", "rev-vdW-DF2": 0.92, "r²SCAN+rVV10": 0.93, "optB88-vdW": 0.93, "RPBE": 1.0}, {"member": "Cu(111)", "rev-vdW-DF2": 1.93, "r²SCAN+rVV10": 1.86, "optB88-vdW": 2.01, "RPBE": 2.07}, {"member": "Ir(100)", "rev-vdW-DF2": 0.94, "r²SCAN+rVV10": 0.91, "optB88-vdW": 0.99, "RPBE": 0.98}, {"member": "Ir(111)", "rev-vdW-DF2": 1.13, "r²SCAN+rVV10": 1.17, "optB88-vdW": 1.19, "RPBE": 1.21}, {"member": "MnP-type RhSi(011)", "rev-vdW-DF2": 1.84, "r²SCAN+rVV10": 1.9, "optB88-vdW": 1.81, "RPBE": 1.83}, {"member": "Mo(110)", "rev-vdW-DF2": 0.63, "r²SCAN+rVV10": 0.65, "optB88-vdW": 0.66, "RPBE": 0.69}, {"member": "Mo₅Si₃(110)", "rev-vdW-DF2": 0.64, "r²SCAN+rVV10": 0.67, "optB88-vdW": 0.67, "RPBE": 0.82}, {"member": "NbSi₂(10-12)", "rev-vdW-DF2": 1.23, "r²SCAN+rVV10": 1.27, "optB88-vdW": 1.32, "RPBE": 1.54}, {"member": "Ni(111)", "rev-vdW-DF2": 0.9, "r²SCAN+rVV10": 0.91, "optB88-vdW": 0.97, "RPBE": 1.02}, {"member": "NiAl(100)", "rev-vdW-DF2": 1.61, "r²SCAN+rVV10": 1.66, "optB88-vdW": 1.55, "RPBE": 1.61}, {"member": "NiSi(010)", "note": "CHCHCHCHCH* moves an atom of the slab by 1.09 Å, so it doesn't simply lie on the face as that was cut. ", "rev-vdW-DF2": 1.22, "r²SCAN+rVV10": 1.29, "optB88-vdW": 1.26, "RPBE": 1.32}, {"member": "NiSi(111)", "rev-vdW-DF2": 1.62, "r²SCAN+rVV10": 1.63, "optB88-vdW": 1.65, "RPBE": 1.68}, {"member": "NiSi₂(111)", "rev-vdW-DF2": 1.66, "r²SCAN+rVV10": 1.63, "optB88-vdW": 1.69, "RPBE": 1.88}, {"member": "Ni₂Al₃(10-11)", "rev-vdW-DF2": 1.62, "r²SCAN+rVV10": 1.6, "optB88-vdW": 1.63, "RPBE": 1.69}, {"member": "Pt(111)", "rev-vdW-DF2": 1.44, "r²SCAN+rVV10": 1.44, "optB88-vdW": 1.52, "RPBE": 1.54}, {"member": "PtSi(011)", "rev-vdW-DF2": 1.79, "r²SCAN+rVV10": 1.89, "optB88-vdW": 1.66, "RPBE": 1.69}, {"member": "Rh(100)", "rev-vdW-DF2": 1.02, "r²SCAN+rVV10": 1.01, "optB88-vdW": 1.06, "RPBE": 1.07}, {"member": "Rh(111)", "rev-vdW-DF2": 1.14, "r²SCAN+rVV10": 1.17, "optB88-vdW": 1.2, "RPBE": 1.23}, {"member": "RhAl(110)", "rev-vdW-DF2": 1.66, "r²SCAN+rVV10": 1.71, "optB88-vdW": 1.7, "RPBE": 1.75}, {"member": "Ru(0001)", "rev-vdW-DF2": 0.89, "r²SCAN+rVV10": 0.92, "optB88-vdW": 0.95, "RPBE": 0.96}, {"member": "Ru(10-11)", "rev-vdW-DF2": 0.56, "r²SCAN+rVV10": 0.58, "optB88-vdW": 0.6, "RPBE": 0.58}, {"member": "RuAl(110)", "rev-vdW-DF2": 0.91, "r²SCAN+rVV10": 0.87, "optB88-vdW": 0.93, "RPBE": 1.08}, {"member": "TaSi₂(10-12)", "rev-vdW-DF2": 1.09, "r²SCAN+rVV10": 1.1, "optB88-vdW": 1.1, "RPBE": 1.18}, {"member": "TiN(100)", "rev-vdW-DF2": 2.43, "r²SCAN+rVV10": 2.42, "optB88-vdW": 2.4, "RPBE": 2.6}, {"member": "W(110)", "rev-vdW-DF2": 0.48, "r²SCAN+rVV10": 0.47, "optB88-vdW": 0.5, "RPBE": 0.5}, {"member": "hexagonal MoSi₂(10-11)", "rev-vdW-DF2": 1.03, "r²SCAN+rVV10": 1.02, "optB88-vdW": 1.05, "RPBE": 1.35}, {"member": "δ-Ni₂Si(100)", "rev-vdW-DF2": 1.07, "r²SCAN+rVV10": 1.11, "optB88-vdW": 1.1, "RPBE": 1.13}, {"member": "θ-CuAl₂(001)", "rev-vdW-DF2": 1.49, "r²SCAN+rVV10": 1.49, "optB88-vdW": 1.4, "RPBE": 1.61}], "agreement": {"margin": 0.05, "all methods but RPBE": {"on_each_member's_sign": {"agree": 32, "disagree": 0}, "on_each_pair's_order": {"agree": 432, "disagree": 4, "too_close_to_tell": 60}}, "all methods": {"on_each_member's_sign": {"agree": 32, "disagree": 0}, "on_each_pair's_order": {"agree": 418, "disagree": 17, "too_close_to_tell": 61}}, "r²SCAN+rVV10 against rev-vdW-DF2": {"on_each_member's_sign": {"agree": 32, "disagree": 0}, "on_each_pair's_order": {"agree": 444, "disagree": 2, "too_close_to_tell": 50}, "mean_difference": 0.0131, "mean_absolute_difference_as_percent_of_the_mean_size": 3.0, "mean_absolute_difference_in_changes_between_members_as_percent_of_their_mean_size": 10.3}, "optB88-vdW against rev-vdW-DF2": {"on_each_member's_sign": {"agree": 32, "disagree": 0}, "on_each_pair's_order": {"agree": 442, "disagree": 0, "too_close_to_tell": 54}, "mean_difference": 0.0284, "mean_absolute_difference_as_percent_of_the_mean_size": 4.1, "mean_absolute_difference_in_changes_between_members_as_percent_of_their_mean_size": 10.7}, "RPBE against rev-vdW-DF2": {"on_each_member's_sign": {"agree": 32, "disagree": 0}, "on_each_pair's_order": {"agree": 432, "disagree": 7, "too_close_to_tell": 57}, "mean_difference": 0.101, "mean_absolute_difference_as_percent_of_the_mean_size": 9.0, "mean_absolute_difference_in_changes_between_members_as_percent_of_their_mean_size": 19.4}}}]}